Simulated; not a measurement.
{"formula": "CsSnI3", "space_group": "Pnma", "property": "relaxed structure and ground state", "method": {"name": "vdW-DF2", "program": "VASP 6.6.1", "in_general": "The crystal is relaxed with density functional theory in VASP, a plane-wave PAW code, using vdW-DF2, a nonlocal van der Waals functional, with spin. DFT starts from a learned potential's guess (PET-MAD or PET-OMat) where that lies near the starting structure, and from the starting structure too where the guess goes far. A few collinear magnetic orders are tried wherever a moment survives, and the relaxation keeps the starting symmetry unless such an order lowers it. All this is at 0 K, for perfectly ordered crystals, without zero-point energy, spin–orbit coupling or a Hubbard U. VASP gives the energies, forces and stresses, and our own optimiser moves the atoms and the cell, with the stress corrected for the finite cutoff.", "caveats": ["Spin–orbit coupling, which is left out, may narrow this gap. In our tests on 207 iodides, pooled over methods from PBE and r²SCAN to hybrids and G₀W₀, it took 0.2 eV off the gap in the median, and up to 0.5.", "Two forms have this group. This is the black perovskite, and the yellow form is calculated apart."]}, "values": {"volume_Å3_per_atom": 50.78, "density_g_per_cm3": 4.14, "formation_energy_eV_per_atom": -1.035, "band_gap_eV": 1.33, "least_direct_gap_eV": 1.33, "magnetic_order": "none"}, "structure": {"cell": {"a": 9.276, "b": 12.745, "c": 8.591}, "sites": [["Cs", "4c", 0.0858, 0.25, 0.534], ["Sn", "4a", 0, 0, 0], ["I", "4c", -0.0054, 0.25, 0.0865], ["I", "8d", 0.1926, 0.541, 0.3163]], "relaxed_in": "vdW-DF2", "starting_structure": "a calculated one from the Materials Project", "before_relaxation": {"space_group": "Pnma", "cell": {"a": 8.678, "b": 12.624, "c": 8.73}, "sites": [["Cs", "4c", 0.005, 0.25, 0.4906], ["Sn", "4a", 0, 0, 0], ["I", "4c", 0.0004, 0.25, 0.0198], ["I", "8d", 0.2024, 0.5083, 0.2972]]}}, "notes_on_the_results": {"notes": ["Relaxed CsSnI₃: space group Pnma, 20 atoms in the primitive cell, 50.78 Å³ per atom, 4.14 g/cm³", "Neighbours: Cs has 8 I at 3.93 to 4.27 Å [1 more I at 4.82 Å]. Sn has 6 I (2 at 3.27, 2 at 3.29 and 2 at 3.30 Å) [SnI₆ octahedron]. I1 has 2 Sn at 3.27 Å (154° apart) and 2 Cs at 3.93 and 3.94 Å. I2 has 2 Sn at 3.29 and 3.30 Å (147° apart) and 3 Cs (1 at 3.93, 1 at 4.15 and 1 at 4.27 Å).", "DFT ends in this structure both from the starting structure and from a learned potential's guess.", "Formation energy: −1.035 eV per atom, from bcc Cs (space group Im-3m), grey Sn (space group Fd-3m) and solid I₂ (space group Cmce).", "Magnetism: no moments survive from a start with parallel spins.", "Band gap (vdW-DF2): 1.33 eV, direct, at Γ. Spin–orbit coupling, which is left out, may narrow this gap. In our tests on 207 iodides, pooled over methods from PBE and r²SCAN to hybrids and G₀W₀, it took 0.2 eV off the gap in the median, and up to 0.5."]}, "run_times": {"this_calculation": ["VASP, vdW-DF2 single point, 2 runs (20 atoms, spin-polarised, light settings): 93 s (8 k-points) and 1.9 min (4 k-points) on 32 vCPUs.", "The learned potential PET-OMat, finite-difference Hessian to precondition DFT's relaxation, 4 runs (20 atoms): 9 to 13 s each on 4 vCPUs, summing to 46 s.", "VASP, vdW-DF2 relaxation, 4 runs (20 atoms): from 4.1 min (8 k-points, 3 steps) to 20 min (8 k-points, 12 steps) on 32 vCPUs, summing to 41 min.", "VASP, vdW-DF2 single point with band energies (20 atoms, 12 k-points, bands at 64 k-points): 9.2 min on 32 vCPUs (AMD EPYC).", "Together these used 29 vCPU-hours."]}}